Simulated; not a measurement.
{"material": "amorphous Er₂Si₂O₇ on GaN", "family": "amorphous insulators on GaN and silicon carbide", "design": {"channel": "GaN", "host": "Er", "guest": "Si", "share": 0.5, "nitrogen": 0}, "what": "one periodic stack of amorphous Er₂Si₂O₇ and GaN(0001), with two interfaces", "formula": "Er20Ga120H18N120O79Si20", "method": "Quenched from the melt with the learned potential PET-MAD, and partly relaxed in r²SCAN (our DFT code) with the channel's inner planes held. The barriers use this stack's line-up, HSE06 edges for the channel, and dielectric-dependent PBE0 edges for the vibrating glass. The channel is two mirrored halves, whose backs are capped with hydrogen and face each other across a gap.", "check_against_measurements": {"summary": "Barriers for holes were compared with 18 photoemission values from three groups, mostly of simple oxides on GaN. A change of insulator within one group's values was 0.63 eV off, against 1.03 eV for predicting no change, but among the metal oxides alone it was hardly better than predicting no change. Barriers for electrons failed the same check (1.6 eV off, no better than no change), and oxynitrides, the interface's own dipole and the other properties are unchecked.", "properties": {"barrier for holes": {"bar": "missed, with an error in a change of 0.63 eV, where 0.5 was allowed and predicting no change gives 1.03", "least_change_taken_as_resolved": "0.65 eV"}}, "failed": {"barrier for electrons": "an error in a change of 1.63 eV, against a bar of 0.50 and 1.60 for predicting no change"}}, "known_limit": "Against 12 measured cases on GaN and SiC, ten of this method's conduction edges were within about 0.8 eV, as often high as low. MgO's was about 3 eV too low, and that of an oxide of Al and Ti 1.5 eV too high. So a change in the barrier for electrons between insulators was no better than predicting none. Where our DFT code holds a lanthanide's 4f shell in the core, it uses pslibrary's PAW files with an added f projector. That projector was set by agreement with VASP, so a repeat in VASP isn't wholly independent.", "caveats": ["The learned potential treated Er as Y. DFT has Er with its 4f shell in the core, so the edges leave out any 4f levels.", "By our own rule, a cell is partly crystallised if its cations' strongest Bragg peak is over half a perfect crystal's. Glassy ones have 0.15 to 0.4 of it, and some lie between.", "The hybrid's gaps of these glasses can miss those of real films by about 2 eV either way. Silica's is 9.9 eV against a measured 8.9 (Afanas'ev and Stesmans, 2000), and MgO's barriers on GaN are 2.3 eV for holes and 0.1 for electrons, against a measured 1.2 and 2.8 (Supardan and colleagues, 2019)."], "against_photoemission": "This very pair wasn't compared. In the check's SiO₂ on GaN, the barrier for holes is within 0.1 eV of the median of 2 series of measurements (whose values span 1.2 eV). This design may miss by another amount.", "quench_ps": 13.8, "partly_crystallised": false, "strongest_bragg_peak_of_the_cations": 0.191, "barriers_ev": {"electrons": 2.535, "holes": 1.611}, "r2scan_gap_at_one_k_point_ev": 1.949, "largest_force_left_ev_angstrom": 0.119, "structure_from_learned_potential": {"lattice_angstrom": [[9.567, 5.524, 0.0], [-9.567, 5.524, 0.0], [0.0, 0.0, 46.117]], "sites_fractional": [["Ga", 0.0036, 0.5016, 0.609], ["Ga", 0.1696, 0.8312, 0.6068], ["Ga", 0.0014, 0.0002, 0.61], ["Ga", 0.1718, 0.3337, 0.6086], ["Ga", 0.3351, 0.6655, 0.608], ["Ga", 0.3353, 0.1664, 0.6077], ["Ga", 0.5041, 0.5054, 0.6067], ["Ga", 0.6637, 0.8345, 0.6064], ["Ga", 0.507, 0.0049, 0.6074], ["Ga", 0.67, 0.3354, 0.6115], ["Ga", 0.8312, 0.6687, 0.6093], ["Ga", 0.8429, 0.1647, 0.6086], ["N", 0.1689, 0.6652, 0.5943], ["N", 0.3382, 0.0006, 0.5936], ["N", 0.1677, 0.1659, 0.5945], ["N", 0.3371, 0.5019, 0.5933], ["N", 0.4961, 0.834, 0.5934], ["N", 0.5039, 0.3357, 0.596], ["N", 0.6677, 0.6696, 0.5933], ["N", 0.835, 0.9954, 0.5937], ["N", 0.6768, 0.1734, 0.5955], ["N", 0.8345, 0.501, 0.5963], ["N", 0.0003, 0.8305, 0.5948], ["N", 0.0054, 0.3363, 0.595], ["Ga", 0.167, 0.6663, 0.552], ["Ga", 0.334, 0.9998, 0.5517], ["Ga", 0.1662, 0.1662, 0.5524], ["Ga", 0.3336, 0.5002, 0.5516], ["Ga", 0.4989, 0.8332, 0.5516], ["Ga", 0.5008, 0.3334, 0.5526], ["Ga", 0.6671, 0.6673, 0.5515], ["Ga", 0.8341, 0.9994, 0.5519], ["Ga", 0.6687, 0.1683, 0.5527], ["Ga", 0.8333, 0.5, 0.5531], ["Ga", 0.9994, 0.833, 0.5525], ["Ga", 0.0009, 0.3339, 0.5525], ["N", 0.0, 0.5, 0.5382], ["N", 0.1667, 0.8333, 0.5382], ["N", 0.0, 0.0, 0.5382], ["N", 0.1667, 0.3333, 0.5382], ["N", 0.3333, 0.6667, 0.5382], ["N", 0.3333, 0.1667, 0.5382], ["N", 0.5, 0.5, 0.5382], ["N", 0.6667, 0.8333, 0.5382], ["N", 0.5, 0.0, 0.5382], ["N", 0.6667, 0.3333, 0.5382], ["N", 0.8333, 0.6667, 0.5382], ["N", 0.8333, 0.1667, 0.5382], ["Ga", 0.0, 0.5, 0.4958], ["Ga", 0.1667, 0.8333, 0.4958], ["Ga", 0.0, 0.0, 0.4958], ["Ga", 0.1667, 0.3333, 0.4958], ["Ga", 0.3333, 0.6667, 0.4958], ["Ga", 0.3333, 0.1667, 0.4958], ["Ga", 0.5, 0.5, 0.4958], ["Ga", 0.6667, 0.8333, 0.4958], ["Ga", 0.5, 0.0, 0.4958], ["Ga", 0.6667, 0.3333, 0.4958], ["Ga", 0.8333, 0.6667, 0.4958], ["Ga", 0.8333, 0.1667, 0.4958], ["N", 0.1667, 0.6667, 0.4819], ["N", 0.3333, 1.0, 0.4819], ["N", 0.1667, 0.1667, 0.4819], ["N", 0.3333, 0.5, 0.4819], ["N", 0.5, 0.8333, 0.4819], ["N", 0.5, 0.3333, 0.4819], ["N", 0.6667, 0.6667, 0.4819], ["N", 0.8333, 1.0, 0.4819], ["N", 0.6667, 0.1667, 0.4819], ["N", 0.8333, 0.5, 0.4819], ["N", 0.0, 0.8333, 0.4819], ["N", 1.0, 0.3333, 0.4819], ["Ga", 0.1667, 0.6667, 0.4394], ["Ga", 0.3333, 1.0, 0.4394], ["Ga", 0.1667, 0.1667, 0.4394], ["Ga", 0.3333, 0.5, 0.4394], ["Ga", 0.5, 0.8333, 0.4394], ["Ga", 0.5, 0.3333, 0.4394], ["Ga", 0.6667, 0.6667, 0.4394], ["Ga", 0.8333, 1.0, 0.4394], ["Ga", 0.6667, 0.1667, 0.4394], ["Ga", 0.8333, 0.5, 0.4394], ["Ga", 0.0, 0.8333, 0.4394], ["Ga", 1.0, 0.3333, 0.4394], ["N", 0.0, 0.5, 0.4256], ["N", 0.1667, 0.8333, 0.4256], ["N", 0.0, 0.0, 0.4256], ["N", 0.1667, 0.3333, 0.4256], ["N", 0.3333, 0.6667, 0.4256], ["N", 0.3333, 0.1667, 0.4256], ["N", 0.5, 0.5, 0.4256], ["N", 0.6667, 0.8333, 0.4256], ["N", 0.5, 0.0, 0.4256], ["N", 0.6667, 0.3333, 0.4256], ["N", 0.8333, 0.6667, 0.4256], ["N", 0.8333, 0.1667, 0.4256], ["Ga", 0.0, 0.5, 0.3831], ["Ga", 0.1667, 0.8333, 0.3831], ["Ga", 0.0, 0.0, 0.3831], ["Ga", 0.1667, 0.3333, 0.3831], ["Ga", 0.3333, 0.6667, 0.3831], ["Ga", 0.3333, 0.1667, 0.3831], ["Ga", 0.5, 0.5, 0.3831], ["Ga", 0.6667, 0.8333, 0.3831], ["Ga", 0.5, 0.0, 0.3831], ["Ga", 0.6667, 0.3333, 0.3831], ["Ga", 0.8333, 0.6667, 0.3831], ["Ga", 0.8333, 0.1667, 0.3831], ["N", 0.1667, 0.6667, 0.3693], ["N", 0.3333, 1.0, 0.3693], ["N", 0.1667, 0.1667, 0.3693], ["N", 0.3333, 0.5, 0.3693], ["N", 0.5, 0.8333, 0.3693], ["N", 0.5, 0.3333, 0.3693], ["N", 0.6667, 0.6667, 0.3693], ["N", 0.8333, 1.0, 0.3693], ["N", 0.6667, 0.1667, 0.3693], ["N", 0.8333, 0.5, 0.3693], ["N", 0.0, 0.8333, 0.3693], ["N", 1.0, 0.3333, 0.3693], ["H", 0.3333, 1.0, 0.3471], ["H", 0.1667, 0.1667, 0.3471], ["H", 0.3333, 0.5, 0.3471], ["H", 0.5, 0.8333, 0.3471], ["H", 0.6667, 0.6667, 0.3471], ["H", 0.6667, 0.1667, 0.3471], ["H", 0.8333, 0.5, 0.3471], ["H", 0.0, 0.8333, 0.3471], ["H", 1.0, 0.3333, 0.3471], ["Ga", 0.0064, 0.5022, 0.9997], ["Ga", 0.1693, 0.8341, 0.0038], ["Ga", 0.0004, 0.0002, 0.0016], ["Ga", 0.1641, 0.3311, 0.0001], ["Ga", 0.339, 0.6668, 0.0004], ["Ga", 0.3325, 0.1658, 0.0034], ["Ga", 0.4941, 0.4919, 0.9983], ["Ga", 0.6684, 0.8357, 0.999], ["Ga", 0.5005, 0.996, 0.9988], ["Ga", 0.6717, 0.3316, 0.0018], ["Ga", 0.8346, 0.665, 0.9998], ["Ga", 0.8342, 0.1693, 0.9985], ["N", 0.172, 0.6674, 0.0143], ["N", 0.336, 0.0008, 0.0148], ["N", 0.1651, 0.1652, 0.015], ["N", 0.3333, 0.497, 0.0137], ["N", 0.5028, 0.8329, 0.0142], ["N", 0.5032, 0.3343, 0.0141], ["N", 0.6632, 0.6618, 0.0114], ["N", 0.8343, 0.0016, 0.0133], ["N", 0.6667, 0.1618, 0.0143], ["N", 0.8385, 0.5019, 0.0138], ["N", 0.9993, 0.8327, 0.0151], ["N", 0.0005, 0.3336, 0.0138], ["Ga", 0.1673, 0.6659, 0.0566], ["Ga", 0.3347, 0.0003, 0.0569], ["Ga", 0.166, 0.1666, 0.057], ["Ga", 0.3336, 0.4996, 0.0561], ["Ga", 0.5006, 0.8338, 0.0562], ["Ga", 0.5012, 0.3346, 0.0566], ["Ga", 0.6658, 0.6659, 0.0553], ["Ga", 0.8331, 0.0006, 0.0559], ["Ga", 0.6667, 0.1652, 0.0562], ["Ga", 0.8346, 0.5007, 0.0562], ["Ga", 0.9994, 0.8332, 0.057], ["Ga", 0.9997, 0.333, 0.056], ["N", 0.0, 0.5, 0.0702], ["N", 0.1667, 0.8333, 0.0702], ["N", 0.0, 0.0, 0.0702], ["N", 0.1667, 0.3333, 0.0702], ["N", 0.3333, 0.6667, 0.0702], ["N", 0.3333, 0.1667, 0.0702], ["N", 0.5, 0.5, 0.0702], ["N", 0.6667, 0.8333, 0.0702], ["N", 0.5, 0.0, 0.0702], ["N", 0.6667, 0.3333, 0.0702], ["N", 0.8333, 0.6667, 0.0702], ["N", 0.8333, 0.1667, 0.0702], ["Ga", 0.0, 0.5, 0.1126], ["Ga", 0.1667, 0.8333, 0.1126], ["Ga", 0.0, 0.0, 0.1126], ["Ga", 0.1667, 0.3333, 0.1126], ["Ga", 0.3333, 0.6667, 0.1126], ["Ga", 0.3333, 0.1667, 0.1126], ["Ga", 0.5, 0.5, 0.1126], ["Ga", 0.6667, 0.8333, 0.1126], ["Ga", 0.5, 0.0, 0.1126], ["Ga", 0.6667, 0.3333, 0.1126], ["Ga", 0.8333, 0.6667, 0.1126], ["Ga", 0.8333, 0.1667, 0.1126], ["N", 0.1667, 0.6667, 0.1265], ["N", 0.3333, 1.0, 0.1265], ["N", 0.1667, 0.1667, 0.1265], ["N", 0.3333, 0.5, 0.1265], ["N", 0.5, 0.8333, 0.1265], ["N", 0.5, 0.3333, 0.1265], ["N", 0.6667, 0.6667, 0.1265], ["N", 0.8333, 1.0, 0.1265], ["N", 0.6667, 0.1667, 0.1265], ["N", 0.8333, 0.5, 0.1265], ["N", 0.0, 0.8333, 0.1265], ["N", 1.0, 0.3333, 0.1265], ["Ga", 0.1667, 0.6667, 0.169], ["Ga", 0.3333, 1.0, 0.169], ["Ga", 0.1667, 0.1667, 0.169], ["Ga", 0.3333, 0.5, 0.169], ["Ga", 0.5, 0.8333, 0.169], ["Ga", 0.5, 0.3333, 0.169], ["Ga", 0.6667, 0.6667, 0.169], ["Ga", 0.8333, 1.0, 0.169], ["Ga", 0.6667, 0.1667, 0.169], ["Ga", 0.8333, 0.5, 0.169], ["Ga", 0.0, 0.8333, 0.169], ["Ga", 1.0, 0.3333, 0.169], ["N", 0.0, 0.5, 0.1828], ["N", 0.1667, 0.8333, 0.1828], ["N", 0.0, 0.0, 0.1828], ["N", 0.1667, 0.3333, 0.1828], ["N", 0.3333, 0.6667, 0.1828], ["N", 0.3333, 0.1667, 0.1828], ["N", 0.5, 0.5, 0.1828], ["N", 0.6667, 0.8333, 0.1828], ["N", 0.5, 0.0, 0.1828], ["N", 0.6667, 0.3333, 0.1828], ["N", 0.8333, 0.6667, 0.1828], ["N", 0.8333, 0.1667, 0.1828], ["Ga", 0.0, 0.5, 0.2253], ["Ga", 0.1667, 0.8333, 0.2253], ["Ga", 0.0, 0.0, 0.2253], ["Ga", 0.1667, 0.3333, 0.2253], ["Ga", 0.3333, 0.6667, 0.2253], ["Ga", 0.3333, 0.1667, 0.2253], ["Ga", 0.5, 0.5, 0.2253], ["Ga", 0.6667, 0.8333, 0.2253], ["Ga", 0.5, 0.0, 0.2253], ["Ga", 0.6667, 0.3333, 0.2253], ["Ga", 0.8333, 0.6667, 0.2253], ["Ga", 0.8333, 0.1667, 0.2253], ["N", 0.1667, 0.6667, 0.2391], ["N", 0.3333, 1.0, 0.2391], ["N", 0.1667, 0.1667, 0.2391], ["N", 0.3333, 0.5, 0.2391], ["N", 0.5, 0.8333, 0.2391], ["N", 0.5, 0.3333, 0.2391], ["N", 0.6667, 0.6667, 0.2391], ["N", 0.8333, 1.0, 0.2391], ["N", 0.6667, 0.1667, 0.2391], ["N", 0.8333, 0.5, 0.2391], ["N", 0.0, 0.8333, 0.2391], ["N", 1.0, 0.3333, 0.2391], ["H", 0.3333, 1.0, 0.2613], ["H", 0.1667, 0.1667, 0.2613], ["H", 0.3333, 0.5, 0.2613], ["H", 0.5, 0.8333, 0.2613], ["H", 0.6667, 0.6667, 0.2613], ["H", 0.6667, 0.1667, 0.2613], ["H", 0.8333, 0.5, 0.2613], ["H", 0.0, 0.8333, 0.2613], ["H", 1.0, 0.3333, 0.2613], ["O", 0.9541, 0.9002, 0.7469], ["Si", 0.6594, 0.6368, 0.6693], ["O", 0.7538, 0.819, 0.7835], ["O", 0.1379, 0.122, 0.8398], ["O", 0.8132, 0.3209, 0.7869], ["O", 0.7585, 0.8429, 0.8466], ["O", 0.9641, 0.5708, 0.8294], ["O", 0.3236, 0.6336, 0.6487], ["O", 0.0262, 0.5233, 0.6486], ["O", 0.729, 0.018, 0.6865], ["O", 0.8637, 0.284, 0.6796], ["O", 0.6542, 0.2399, 0.8576], ["O", 0.6924, 0.8135, 0.9033], ["Er", 0.1902, 0.0634, 0.8825], ["O", 0.3161, 0.0445, 0.8363], ["Si", 0.9969, 0.7326, 0.8915], ["O", 0.6249, 0.9815, 0.745], ["O", 0.6217, 0.8291, 0.6449], ["Er", 0.5857, 0.7287, 0.8156], ["O", 0.9115, 0.1394, 0.6432], ["O", 0.1731, 0.3095, 0.9608], ["Si", 0.3025, 0.304, 0.9463], ["O", 0.0505, 0.3904, 0.814], ["O", 0.3515, 0.6697, 0.9604], ["Si", 0.9598, 0.4502, 0.6791], ["Si", 0.8086, 0.838, 0.879], ["Er", 0.4875, 0.4136, 0.7341], ["O", 0.1804, 0.7933, 0.7251], ["O", 0.1886, 0.8446, 0.6474], ["O", 0.1201, 0.8296, 0.8689], ["O", 0.8556, 0.5038, 0.6911], ["Er", 0.3943, 0.8701, 0.7566], ["Er", 0.9215, 0.0359, 0.8228], ["O", 0.0356, 0.3926, 0.7562], ["Er", 0.0721, 0.6135, 0.75], ["O", 0.0311, 0.512, 0.9598], ["O", 0.1979, 0.755, 0.7844], ["Si", 0.6915, 0.4017, 0.6835], ["O", 0.4358, 0.7089, 0.7847], ["Er", 0.7301, 0.8748, 0.7311], ["O", 0.9794, 0.8749, 0.8068], ["Si", 0.5624, 0.2751, 0.8814], ["O", 0.6103, 0.5423, 0.8226], ["Er", 0.1943, 0.6807, 0.9355], ["O", 0.9448, 0.9913, 0.8873], ["O", 0.2839, 0.2374, 0.7249], ["Si", 0.0329, 0.4784, 0.8398], ["Er", 0.4965, 0.1651, 0.9395], ["O", 0.9954, 0.9735, 0.9603], ["Si", 0.8854, 0.1477, 0.6774], ["O", 0.9332, 0.3636, 0.8643], ["Si", 0.3486, 0.6459, 0.8638], ["O", 0.5532, 0.0279, 0.647], ["O", 0.6715, 0.846, 0.9592], ["Si", 0.4718, 0.439, 0.8409], ["O", 0.2754, 0.248, 0.9135], ["O", 0.5134, 0.3801, 0.8689], ["O", 0.6597, 0.3394, 0.9089], ["O", 0.6017, 0.3668, 0.767], ["Er", 0.1955, 0.0245, 0.7379], ["O", 0.4123, 0.544, 0.8513], ["O", 0.3063, 0.6536, 0.7369], ["O", 0.5067, 0.548, 0.6483], ["Si", 0.4054, 0.612, 0.7557], ["Er", 0.5096, 0.0183, 0.8354], ["O", 0.7874, 0.171, 0.9011], ["Er", 0.4549, 0.0913, 0.6861], ["O", 0.4496, 0.4601, 0.9549], ["O", 0.6819, 0.322, 0.9627], ["O", 0.0861, 0.5079, 0.7022], ["O", 0.4164, 0.0591, 0.7348], ["O", 0.8476, 0.1831, 0.9586], ["Er", 0.8504, 0.3662, 0.9326], ["O", 0.5124, 0.0375, 0.7924], ["O", 0.23, 0.3586, 0.6463], ["Si", 0.895, 0.811, 0.7762], ["O", 0.4295, 0.1248, 0.8913], ["Er", 0.8316, 0.0175, 0.931], ["O", 0.0441, 0.9828, 0.6477], ["O", 0.2228, 0.9947, 0.6914], ["O", 0.6173, 0.2802, 0.7079], ["O", 0.3755, 0.3083, 0.8206], ["Si", 0.9555, 0.3082, 0.7851], ["Er", 0.7506, 0.4767, 0.7991], ["Si", 0.0095, 0.8368, 0.9516], ["O", 0.9268, 0.1517, 0.786], ["O", 0.8686, 0.6945, 0.9599], ["Er", 0.119, 0.8045, 0.8202], ["O", 0.3282, 0.4451, 0.7596], ["Er", 0.2367, 0.7227, 0.6853], ["O", 0.6891, 0.7548, 0.6918], ["Si", 0.5905, 0.9239, 0.6662], ["O", 0.7807, 0.655, 0.6475], ["O", 0.1868, 0.58, 0.8538], ["Si", 0.3441, 0.5033, 0.6609], ["Si", 0.7912, 0.2131, 0.8673], ["O", 0.3454, 0.4928, 0.695], ["O", 0.8881, 0.6583, 0.7733], ["O", 0.5575, 0.6498, 0.7426], ["Si", 0.2656, 0.1405, 0.8174], ["O", 0.7613, 0.095, 0.8438], ["O", 0.6506, 0.3294, 0.6519], ["Si", 0.1823, 0.9867, 0.6581], ["O", 0.2281, 0.0833, 0.7856], ["O", 0.4476, 0.7939, 0.8473], ["Er", 0.1635, 0.3484, 0.7227], ["O", 0.6198, 0.4971, 0.6904], ["O", 0.3362, 0.1896, 0.9631], ["Er", 0.5154, 0.6742, 0.9328], ["O", 0.0516, 0.8574, 0.9172], ["O", 0.8467, 0.711, 0.8813], ["O", 0.3298, 0.1239, 0.6466], ["O", 0.4765, 0.9901, 0.9598], ["O", 0.1481, 0.8308, 0.9633], ["O", 0.0015, 0.6022, 0.9057], ["Er", 0.6285, 0.1815, 0.7549], ["O", 0.4596, 0.8738, 0.689], ["O", 0.3529, 0.6576, 0.8992], ["O", 0.9909, 0.1578, 0.702]]}, "structure_after_r2scan": {"lattice_angstrom": [[9.567, 5.524, 0.0], [-9.567, 5.524, 0.0], [0.0, 0.0, 46.117]], "sites_fractional": [["Ga", 0.0007, 0.5021, 0.6093], ["Ga", 0.1669, 0.8318, 0.6065], ["Ga", 0.9994, 0.0003, 0.6097], ["Ga", 0.1695, 0.3345, 0.6085], ["Ga", 0.3325, 0.6662, 0.6087], ["Ga", 0.3333, 0.167, 0.6084], ["Ga", 0.5015, 0.5064, 0.6072], ["Ga", 0.6613, 0.8359, 0.6069], ["Ga", 0.5044, 0.0056, 0.6079], ["Ga", 0.6679, 0.3361, 0.6114], ["Ga", 0.8279, 0.6689, 0.6097], ["Ga", 0.8405, 0.1655, 0.6089], ["N", 0.1668, 0.6656, 0.5946], ["N", 0.3361, 0.0018, 0.5939], ["N", 0.1665, 0.1668, 0.5947], ["N", 0.3354, 0.5034, 0.5936], ["N", 0.4936, 0.8348, 0.5936], ["N", 0.5012, 0.3364, 0.5962], ["N", 0.665, 0.6707, 0.5936], ["N", 0.8333, 0.9966, 0.5939], ["N", 0.6743, 0.1735, 0.5956], ["N", 0.8323, 0.5022, 0.5963], ["N", 0.9975, 0.8306, 0.5948], ["N", 0.0033, 0.3371, 0.5952], ["Ga", 0.1669, 0.6662, 0.5522], ["Ga", 0.3341, 0.0003, 0.5519], ["Ga", 0.1663, 0.1665, 0.5525], ["Ga", 0.3335, 0.5006, 0.5519], ["Ga", 0.4985, 0.8333, 0.5518], ["Ga", 0.5004, 0.3336, 0.5528], ["Ga", 0.6669, 0.6675, 0.5518], ["Ga", 0.8338, 0.9994, 0.5521], ["Ga", 0.6685, 0.1683, 0.5528], ["Ga", 0.8331, 0.5003, 0.5532], ["Ga", 0.9988, 0.8328, 0.5525], ["Ga", 0.0007, 0.3341, 0.5527], ["N", 0.0, 0.5, 0.5382], ["N", 0.1667, 0.8333, 0.5382], ["N", 0.0, 0.0, 0.5382], ["N", 0.1667, 0.3333, 0.5382], ["N", 0.3333, 0.6667, 0.5382], ["N", 0.3333, 0.1667, 0.5382], ["N", 0.5, 0.5, 0.5382], ["N", 0.6667, 0.8333, 0.5382], ["N", 0.5, 0.0, 0.5382], ["N", 0.6667, 0.3333, 0.5382], ["N", 0.8333, 0.6667, 0.5382], ["N", 0.8333, 0.1667, 0.5382], ["Ga", 0.0, 0.5, 0.4958], ["Ga", 0.1667, 0.8333, 0.4958], ["Ga", 0.0, 0.0, 0.4958], ["Ga", 0.1667, 0.3333, 0.4958], ["Ga", 0.3333, 0.6667, 0.4958], ["Ga", 0.3333, 0.1667, 0.4958], ["Ga", 0.5, 0.5, 0.4958], ["Ga", 0.6667, 0.8333, 0.4958], ["Ga", 0.5, 0.0, 0.4958], ["Ga", 0.6667, 0.3333, 0.4958], ["Ga", 0.8333, 0.6667, 0.4958], ["Ga", 0.8333, 0.1667, 0.4958], ["N", 0.1667, 0.6667, 0.4819], ["N", 0.3333, 1.0, 0.4819], ["N", 0.1667, 0.1667, 0.4819], ["N", 0.3333, 0.5, 0.4819], ["N", 0.5, 0.8333, 0.4819], ["N", 0.5, 0.3333, 0.4819], ["N", 0.6667, 0.6667, 0.4819], ["N", 0.8333, 1.0, 0.4819], ["N", 0.6667, 0.1667, 0.4819], ["N", 0.8333, 0.5, 0.4819], ["N", 0.0, 0.8333, 0.4819], ["N", 1.0, 0.3333, 0.4819], ["Ga", 0.1667, 0.6667, 0.4394], ["Ga", 0.3333, 1.0, 0.4394], ["Ga", 0.1667, 0.1667, 0.4394], ["Ga", 0.3333, 0.5, 0.4394], ["Ga", 0.5, 0.8333, 0.4394], ["Ga", 0.5, 0.3333, 0.4394], ["Ga", 0.6667, 0.6667, 0.4394], ["Ga", 0.8333, 1.0, 0.4394], ["Ga", 0.6667, 0.1667, 0.4394], ["Ga", 0.8333, 0.5, 0.4394], ["Ga", 0.0, 0.8333, 0.4394], ["Ga", 1.0, 0.3333, 0.4394], ["N", 0.0, 0.5, 0.4256], ["N", 0.1667, 0.8333, 0.4256], ["N", 0.0, 0.0, 0.4256], ["N", 0.1667, 0.3333, 0.4256], ["N", 0.3333, 0.6667, 0.4256], ["N", 0.3333, 0.1667, 0.4256], ["N", 0.5, 0.5, 0.4256], ["N", 0.6667, 0.8333, 0.4256], ["N", 0.5, 0.0, 0.4256], ["N", 0.6667, 0.3333, 0.4256], ["N", 0.8333, 0.6667, 0.4256], ["N", 0.8333, 0.1667, 0.4256], ["Ga", 0.0, 0.5, 0.3831], ["Ga", 0.1667, 0.8333, 0.3831], ["Ga", 0.0, 0.0, 0.3831], ["Ga", 0.1667, 0.3333, 0.3831], ["Ga", 0.3333, 0.6667, 0.3831], ["Ga", 0.3333, 0.1667, 0.3831], ["Ga", 0.5, 0.5, 0.3831], ["Ga", 0.6667, 0.8333, 0.3831], ["Ga", 0.5, 0.0, 0.3831], ["Ga", 0.6667, 0.3333, 0.3831], ["Ga", 0.8333, 0.6667, 0.3831], ["Ga", 0.8333, 0.1667, 0.3831], ["N", 0.1667, 0.6667, 0.3693], ["N", 0.3333, 1.0, 0.3693], ["N", 0.1667, 0.1667, 0.3693], ["N", 0.3333, 0.5, 0.3693], ["N", 0.5, 0.8333, 0.3693], ["N", 0.5, 0.3333, 0.3693], ["N", 0.6667, 0.6667, 0.3693], ["N", 0.8333, 1.0, 0.3693], ["N", 0.6667, 0.1667, 0.3693], ["N", 0.8333, 0.5, 0.3693], ["N", 0.0, 0.8333, 0.3693], ["N", 1.0, 0.3333, 0.3693], ["H", 0.3333, 1.0, 0.3471], ["H", 0.1667, 0.1667, 0.3471], ["H", 0.3333, 0.5, 0.3471], ["H", 0.5, 0.8333, 0.3471], ["H", 0.6667, 0.6667, 0.3471], ["H", 0.6667, 0.1667, 0.3471], ["H", 0.8333, 0.5, 0.3471], ["H", 0.0, 0.8333, 0.3471], ["H", 1.0, 0.3333, 0.3471], ["Ga", 0.0034, 0.5002, 0.9992], ["Ga", 0.1681, 0.8331, 0.0036], ["Ga", 0.9991, 0.9995, 0.0011], ["Ga", 0.163, 0.3311, 0.9999], ["Ga", 0.337, 0.6669, 0.9998], ["Ga", 0.3307, 0.1657, 0.0029], ["Ga", 0.4927, 0.4918, 0.9977], ["Ga", 0.666, 0.8346, 0.9984], ["Ga", 0.4999, 0.9972, 0.9984], ["Ga", 0.6704, 0.3312, 0.0011], ["Ga", 0.8332, 0.6648, 0.9996], ["Ga", 0.8326, 0.168, 0.998], ["N", 0.1696, 0.6657, 0.0141], ["N", 0.3345, 0.0009, 0.0146], ["N", 0.1637, 0.1649, 0.0148], ["N", 0.3325, 0.4974, 0.0134], ["N", 0.501, 0.833, 0.0139], ["N", 0.5019, 0.3342, 0.0137], ["N", 0.6619, 0.6615, 0.0113], ["N", 0.8329, 0.0004, 0.013], ["N", 0.6664, 0.1625, 0.0142], ["N", 0.8368, 0.5013, 0.0136], ["N", 0.9984, 0.8325, 0.015], ["N", 0.999, 0.3326, 0.0136], ["Ga", 0.1671, 0.6656, 0.0564], ["Ga", 0.3346, 0.0004, 0.0567], ["Ga", 0.1657, 0.1665, 0.0568], ["Ga", 0.3335, 0.4997, 0.0559], ["Ga", 0.5003, 0.8338, 0.0559], ["Ga", 0.5011, 0.3347, 0.0563], ["Ga", 0.6655, 0.6658, 0.0551], ["Ga", 0.8328, 0.0005, 0.0557], ["Ga", 0.6667, 0.1653, 0.056], ["Ga", 0.8344, 0.5005, 0.056], ["Ga", 0.9993, 0.8333, 0.0569], ["Ga", 0.9994, 0.3328, 0.0559], ["N", 0.0, 0.5, 0.0702], ["N", 0.1667, 0.8333, 0.0702], ["N", 0.0, 0.0, 0.0702], ["N", 0.1667, 0.3333, 0.0702], ["N", 0.3333, 0.6667, 0.0702], ["N", 0.3333, 0.1667, 0.0702], ["N", 0.5, 0.5, 0.0702], ["N", 0.6667, 0.8333, 0.0702], ["N", 0.5, 0.0, 0.0702], ["N", 0.6667, 0.3333, 0.0702], ["N", 0.8333, 0.6667, 0.0702], ["N", 0.8333, 0.1667, 0.0702], ["Ga", 0.0, 0.5, 0.1126], ["Ga", 0.1667, 0.8333, 0.1126], ["Ga", 0.0, 0.0, 0.1126], ["Ga", 0.1667, 0.3333, 0.1126], ["Ga", 0.3333, 0.6667, 0.1126], ["Ga", 0.3333, 0.1667, 0.1126], ["Ga", 0.5, 0.5, 0.1126], ["Ga", 0.6667, 0.8333, 0.1126], ["Ga", 0.5, 0.0, 0.1126], ["Ga", 0.6667, 0.3333, 0.1126], ["Ga", 0.8333, 0.6667, 0.1126], ["Ga", 0.8333, 0.1667, 0.1126], ["N", 0.1667, 0.6667, 0.1265], ["N", 0.3333, 1.0, 0.1265], ["N", 0.1667, 0.1667, 0.1265], ["N", 0.3333, 0.5, 0.1265], ["N", 0.5, 0.8333, 0.1265], ["N", 0.5, 0.3333, 0.1265], ["N", 0.6667, 0.6667, 0.1265], ["N", 0.8333, 1.0, 0.1265], ["N", 0.6667, 0.1667, 0.1265], ["N", 0.8333, 0.5, 0.1265], ["N", 0.0, 0.8333, 0.1265], ["N", 1.0, 0.3333, 0.1265], ["Ga", 0.1667, 0.6667, 0.169], ["Ga", 0.3333, 1.0, 0.169], ["Ga", 0.1667, 0.1667, 0.169], ["Ga", 0.3333, 0.5, 0.169], ["Ga", 0.5, 0.8333, 0.169], ["Ga", 0.5, 0.3333, 0.169], ["Ga", 0.6667, 0.6667, 0.169], ["Ga", 0.8333, 1.0, 0.169], ["Ga", 0.6667, 0.1667, 0.169], ["Ga", 0.8333, 0.5, 0.169], ["Ga", 0.0, 0.8333, 0.169], ["Ga", 1.0, 0.3333, 0.169], ["N", 0.0, 0.5, 0.1828], ["N", 0.1667, 0.8333, 0.1828], ["N", 0.0, 0.0, 0.1828], ["N", 0.1667, 0.3333, 0.1828], ["N", 0.3333, 0.6667, 0.1828], ["N", 0.3333, 0.1667, 0.1828], ["N", 0.5, 0.5, 0.1828], ["N", 0.6667, 0.8333, 0.1828], ["N", 0.5, 0.0, 0.1828], ["N", 0.6667, 0.3333, 0.1828], ["N", 0.8333, 0.6667, 0.1828], ["N", 0.8333, 0.1667, 0.1828], ["Ga", 0.0, 0.5, 0.2253], ["Ga", 0.1667, 0.8333, 0.2253], ["Ga", 0.0, 0.0, 0.2253], ["Ga", 0.1667, 0.3333, 0.2253], ["Ga", 0.3333, 0.6667, 0.2253], ["Ga", 0.3333, 0.1667, 0.2253], ["Ga", 0.5, 0.5, 0.2253], ["Ga", 0.6667, 0.8333, 0.2253], ["Ga", 0.5, 0.0, 0.2253], ["Ga", 0.6667, 0.3333, 0.2253], ["Ga", 0.8333, 0.6667, 0.2253], ["Ga", 0.8333, 0.1667, 0.2253], ["N", 0.1667, 0.6667, 0.2391], ["N", 0.3333, 1.0, 0.2391], ["N", 0.1667, 0.1667, 0.2391], ["N", 0.3333, 0.5, 0.2391], ["N", 0.5, 0.8333, 0.2391], ["N", 0.5, 0.3333, 0.2391], ["N", 0.6667, 0.6667, 0.2391], ["N", 0.8333, 1.0, 0.2391], ["N", 0.6667, 0.1667, 0.2391], ["N", 0.8333, 0.5, 0.2391], ["N", 0.0, 0.8333, 0.2391], ["N", 1.0, 0.3333, 0.2391], ["H", 0.3333, 1.0, 0.2613], ["H", 0.1667, 0.1667, 0.2613], ["H", 0.3333, 0.5, 0.2613], ["H", 0.5, 0.8333, 0.2613], ["H", 0.6667, 0.6667, 0.2613], ["H", 0.6667, 0.1667, 0.2613], ["H", 0.8333, 0.5, 0.2613], ["H", 0.0, 0.8333, 0.2613], ["H", 1.0, 0.3333, 0.2613], ["O", 0.9485, 0.8911, 0.7463], ["Si", 0.6529, 0.6356, 0.6699], ["O", 0.7523, 0.8118, 0.7844], ["O", 0.1244, 0.0991, 0.8397], ["O", 0.8079, 0.3139, 0.7851], ["O", 0.7612, 0.8344, 0.8466], ["O", 0.9601, 0.563, 0.828], ["O", 0.3152, 0.6338, 0.6497], ["O", 0.0174, 0.5239, 0.6491], ["O", 0.7213, 0.0204, 0.6873], ["O", 0.8605, 0.287, 0.6814], ["O", 0.6397, 0.2131, 0.8579], ["O", 0.6797, 0.8092, 0.9027], ["Er", 0.1784, 0.0538, 0.883], ["O", 0.3125, 0.0309, 0.8354], ["Si", 0.9894, 0.7247, 0.8918], ["O", 0.6171, 0.9714, 0.7446], ["O", 0.6159, 0.8341, 0.645], ["Er", 0.584, 0.7183, 0.8169], ["O", 0.9025, 0.1416, 0.6441], ["O", 0.1699, 0.3101, 0.9607], ["Si", 0.2974, 0.3033, 0.9455], ["O", 0.0432, 0.3805, 0.8131], ["O", 0.3446, 0.6693, 0.9597], ["Si", 0.9553, 0.4531, 0.6801], ["Si", 0.8016, 0.8311, 0.88], ["Er", 0.4812, 0.4048, 0.7341], ["O", 0.183, 0.7905, 0.7264], ["O", 0.1818, 0.8436, 0.6471], ["O", 0.1066, 0.8223, 0.8683], ["O", 0.8479, 0.5032, 0.6918], ["Er", 0.3905, 0.8629, 0.7566], ["Er", 0.914, 0.0191, 0.8202], ["O", 0.0347, 0.385, 0.7557], ["Er", 0.0799, 0.6087, 0.7507], ["O", 0.0215, 0.5042, 0.9593], ["O", 0.1986, 0.7515, 0.7849], ["Si", 0.6846, 0.4, 0.6837], ["O", 0.4408, 0.7041, 0.7855], ["Er", 0.7214, 0.8645, 0.7322], ["O", 0.9788, 0.8616, 0.8055], ["Si", 0.5546, 0.2599, 0.881], ["O", 0.6005, 0.5292, 0.8205], ["Er", 0.1813, 0.6702, 0.9353], ["O", 0.9377, 0.981, 0.8901], ["O", 0.2787, 0.2285, 0.7247], ["Si", 0.0255, 0.4683, 0.8389], ["Er", 0.4926, 0.167, 0.9394], ["O", 0.9939, 0.9713, 0.9599], ["Si", 0.8788, 0.1491, 0.6784], ["O", 0.9212, 0.3536, 0.863], ["Si", 0.3427, 0.6366, 0.8634], ["O", 0.5453, 0.0304, 0.6477], ["O", 0.6651, 0.8402, 0.9586], ["Si", 0.4669, 0.4288, 0.8405], ["O", 0.2653, 0.2444, 0.9129], ["O", 0.5187, 0.3731, 0.8676], ["O", 0.6563, 0.3234, 0.9081], ["O", 0.5949, 0.3573, 0.766], ["Er", 0.1924, 0.0179, 0.7386], ["O", 0.411, 0.5367, 0.8515], ["O", 0.3021, 0.6452, 0.7391], ["O", 0.501, 0.5507, 0.6488], ["Si", 0.405, 0.6049, 0.7568], ["Er", 0.5032, 0.0041, 0.834], ["O", 0.7868, 0.1599, 0.9005], ["Er", 0.4464, 0.0875, 0.6871], ["O", 0.4448, 0.4608, 0.9539], ["O", 0.6796, 0.3206, 0.962], ["O", 0.0856, 0.5165, 0.7023], ["O", 0.4106, 0.0521, 0.7349], ["O", 0.8427, 0.1771, 0.9581], ["Er", 0.843, 0.3523, 0.9323], ["O", 0.5089, 0.0313, 0.7916], ["O", 0.2254, 0.3603, 0.6463], ["Si", 0.8911, 0.7989, 0.7754], ["O", 0.4156, 0.119, 0.8925], ["Er", 0.8219, 0.009, 0.9304], ["O", 0.0401, 0.9843, 0.6477], ["O", 0.215, 0.983, 0.6917], ["O", 0.6068, 0.2762, 0.7076], ["O", 0.3607, 0.2947, 0.8224], ["Si", 0.9493, 0.2989, 0.7841], ["Er", 0.7455, 0.4683, 0.7971], ["Si", 0.0084, 0.8345, 0.9514], ["O", 0.9189, 0.1414, 0.7851], ["O", 0.8667, 0.6937, 0.9599], ["Er", 0.1141, 0.7927, 0.8207], ["O", 0.3277, 0.437, 0.7595], ["Er", 0.2255, 0.7301, 0.6845], ["O", 0.6814, 0.7556, 0.6918], ["Si", 0.5837, 0.9263, 0.6669], ["O", 0.7743, 0.6557, 0.6479], ["O", 0.1808, 0.5691, 0.8529], ["Si", 0.3373, 0.504, 0.6616], ["Si", 0.7852, 0.198, 0.8665], ["O", 0.3384, 0.4861, 0.6956], ["O", 0.8812, 0.6455, 0.7715], ["O", 0.5552, 0.6422, 0.7425], ["Si", 0.2572, 0.1261, 0.8177], ["O", 0.7596, 0.0823, 0.8426], ["O", 0.6489, 0.3331, 0.6516], ["Si", 0.1768, 0.9859, 0.6585], ["O", 0.2221, 0.0793, 0.7852], ["O", 0.4434, 0.7837, 0.8466], ["Er", 0.1627, 0.343, 0.723], ["O", 0.6124, 0.4953, 0.6907], ["O", 0.3345, 0.1913, 0.9626], ["Er", 0.5058, 0.672, 0.9325], ["O", 0.0533, 0.8518, 0.9173], ["O", 0.8363, 0.7022, 0.8839], ["O", 0.3254, 0.1233, 0.6477], ["O", 0.4794, 0.9968, 0.9595], ["O", 0.1452, 0.8242, 0.9632], ["O", 0.997, 0.5945, 0.9052], ["Er", 0.6194, 0.1711, 0.755], ["O", 0.4486, 0.8731, 0.6888], ["O", 0.3451, 0.6496, 0.8989], ["O", 0.9891, 0.1604, 0.7019]]}, "definitions": "The barrier for holes is the channel's valence edge less the insulator's, and that for electrons is the insulator's conduction edge less the channel's. By our own rule, the glass's valence edge passes over one filled level for every 20 anions, which in oxides usually puts it 0.2 to 0.7 eV under the highest, and with nitrogen can put it further. Its conduction edge passes over up to as many empty levels that are spread over fewer than ten atoms.", "run_times": ["r²SCAN and HSE06 on the channel's crystal in our DFT code (4 atoms): 11 s on 16 vCPUs (Intel Xeon).", "melt, quench and vibrations of the glass with PET-MAD, 6 runs (110 atoms): 1,765 to 1,879 s each on 4 vCPUs (AMD EPYC).", "r²SCAN relaxation of the glass in our DFT code, 6 runs (110 atoms): 159 to 420 s each on 16 vCPUs (AMD EPYC, Intel Xeon).", "levels of the glass in our DFT code, once with HSE06 and twice with dielectric-dependent PBE0, 6 runs (110 atoms): 327 to 532 s each on 16 vCPUs (AMD EPYC, Intel Xeon).", "melt and quench of the insulator on the channel with PET-MAD, 10 runs (287 atoms): 1,208 to 2,146 s each on 16 vCPUs (AMD EPYC, Intel Xeon).", "r²SCAN relaxation of the stack in our DFT code, 10 runs (377 atoms): 475 to 1,125 s each on 16 vCPUs (AMD EPYC, Intel Xeon)."]}